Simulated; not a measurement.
{"formula": "TlCu6O8Cl", "space_group": "Fm-3m", "property": "band gap", "method": {"name": "HSE06, without phonons or spin–orbit coupling", "program": "dft", "known_error": "In our tests HSE06 and r²SCAN disagreed on which magnets are half-metals, as on Co₂MnSi and Co₂FeSi, and we have no test of one spin's gap against measurement."}, "notes": ["HSE06 exaggerates a metal's splitting of the spins, and can make a half-metal of one that really has no such gap, or no moments.", "The calculation keeps the crystal's symmetry, so it could miss a gap that needs orbitals or charges to order, or atoms to pair.", "The remaining notes are on the crystal's structure and ground state.", "Without a U, r²SCAN can turn an insulating oxide or halide with moments into a metal.", "r²SCAN can give a metal moments that are too large, or that the real one lacks, and can choose the wrong order."], "caution": "The crystal's structure or ground state is in some doubt; see the notes after the results.", "values": {"band_gap_eV": 0.0, "gap_of_one_spin_eV": 2.24, "sizes_of_the_largest_moments_within_atomic_spheres_μB": {"Cu": 0.72}}, "structure": {"cell": {"a": 9.17}, "sites": [["Tl", "4a", 0, 0, 0], ["Cu", "24d", 0, 0.25, 0.25], ["Cl", "4b", 0.5, 0.5, 0.5], ["O", "32f", 0.1453, 0.1453, 0.1453]], "relaxed_in": "r²SCAN", "starting_structure": "a calculated one, made by putting other elements into a structure from the Materials Project or the Crystallography Open Database and relaxing it with the learned potential PET-OMat"}, "ground_state": {"method": "r²SCAN", "program": "dft", "energy_above_hull_meV_per_atom": 0, "band_gap_eV": 0.0, "band_gap_with_spin_orbit_eV": 0.0, "magnetic_order": "ferrimagnetic"}, "notes_on_the_results": {"notes": ["It is a half-metal in HSE06: the minority spin has a gap of 2.24 eV, with the Fermi level about 0.6 eV above the gap's lower edge.", "In r²SCAN it isn't a half-metal.", "The remaining notes are on the crystal's structure and ground state.", "In its magnetic order, a distortion strains the crystal by up to 0.5% and shifts atoms by up to 0.03 Å, which is averaged out in the structure that is given."]}, "run_times": {"this_property": ["HSE06 single point with band energies, 2 runs (16 atoms, 75 k-points, bands at 7 k-points, spin-polarised): 1.8 to 2.6 min each on 16 vCPUs (Intel Xeon).", "PBEsol+U single point, 2 runs (16 atoms, 16 k-points, spin-polarised): 7 to 9 s each on 4 vCPUs (Intel Xeon).", "PBEsol+U search for the lowest filling of the orbitals (16 atoms, 16 k-points, spin-polarised, light settings): 11 s on 4 vCPUs (Intel Xeon).", "Together these used 72 vCPU-minutes."]}}